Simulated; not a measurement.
{"material": "amorphous SiO₂/largely crystalline HfO₂ with an oxide layer of 75% La and 25% P", "family": "dipole layers between amorphous silica and largely crystalline hafnia", "design": {"dopant": "La", "codopant": "P", "share": 25}, "added_cations_1e14_per_cm2": {"La": 5.44, "P": 1.81}, "method": "Learned potentials made this structure. NEP89 quenched the two films, and PET-MAD relaxed them, and then, with every mass set to 25 u, melted the middle of the stack at 5000 K, held it at 3200 K for 4.5 ps, cooled it to 1400 K in 9 ps and then to 100 K, and relaxed it. r²SCAN at 500 eV (PAW, Γ point, dipole correction) then relaxed it for up to 12 steps, towards 0.12 eV/Å. Atoms tagged 0 stayed where the potentials put them, and those tagged 2 moved as one body. The undoped stacks' and crystalline oxides' values were calculated beforehand in the DFT code, with the same PAW files. A threshold shift is the vacuum step of a blank, which is the same stack with a layer of HfO₂, less this stack's. In trials with P alone, no chain of bonds joined the silica to the hafnia in 3 of 16 cells. The shift of such a cell is that of two separate faces with the oxide between them, and not of a bonded gate stack.", "check_against_measurements": "This method missed its check: for six elements, differences between mean shifts were 0.32 V off, where 0.25 was allowed and predicting no change gives 0.44. That supports a large change's direction, and not its size. The other quantities are unchecked. No measured shift was compared for P.", "limits": "There is no silicon channel, gate metal or fixed charge, and the layer was put at the interface by hand. The potentials have no explicit long-range electrostatics. PET-MAD's energies favour large dipoles more than r²SCAN's do, so it probably exaggerates differences between layers. The slab's free faces can set its gap. The melt's height is fixed by an assumed volume for each oxide, which the added thickness mostly repeats.", "note": "This is one small glass. Its step scatters from glass to glass by 0.6 to 1.2 V, depending on the layer, so only the mean of many is a prediction. A state's shares are as the DFT code divides it among the atoms, and another division would give other shares.", "zero_of_the_shifts": "The blank only adds HfO₂ to HfO₂, which should shift nothing, yet its vacuum step lies 0.26 ± 0.05 V from that of the stack with no layer, for an unknown cause. So the zero of these shifts is unsure by about that much, and those from the blank were mostly more negative than the measured ones.", "threshold_shift_of_all_cells_V": {"mean": -0.515, "standard_error": 0.074, "cells": 128, "mean_from_the_stack_with_no_layer": -0.25}, "r2SCAN": {"vacuum_step_hafnia_less_silica_eV": -0.885, "slab_gap_eV": 3.858, "highest_filled_state_shares": {"O": 0.93, "Si": 0.0, "Hf": 0.06, "La": 0.0, "P": 0.0}, "lowest_empty_state_shares": {"O": 0.47, "Si": 0.0, "Hf": 0.52, "La": 0.01, "P": 0.0}, "threshold_shift_V": -0.789, "largest_force_left_eV_per_angstrom": 0.091, "dopants": {"La": {"effective_coordination_number": 5.26, "oxygen_bond_angstrom": 2.43, "share_of_its_oxygens_on_Si": 0.37, "share_of_its_oxygens_on_Hf": 0.7}, "P": {"effective_coordination_number": 3.96, "oxygen_bond_angstrom": 1.542, "share_of_its_oxygens_on_Si": 0.12, "share_of_its_oxygens_on_Hf": 0.62}}, "Si_O_Si_bridges": 40, "oxygens_on_one_Si": 16, "O_O_bonds": 0}, "structure_from_the_learned_potentials": {"cell_angstrom": [10.5, 10.5, 30.0], "elements": "O O O Si O O O Si Si Si O O O O Si O O O O O O O O O O Si Si O O O Si Si O Si O O Si O O O Si Si Si O Si O O Si O O O O O O O O Si O Si O O Si Si O Si O Si Si O Si O O O Hf O O Hf O O Hf O O O Hf O O Hf Hf Hf O O Hf Hf O O O Hf Hf O O O O O O O Hf O Hf Hf Hf O O O O O O O Hf O O Hf O O Hf O Hf O O O Hf Hf O Hf O O O O O O O O Hf Hf O La O O O O P O O La O O O O O La O La P La La O O", "tags": "1001110110101101100000101001101011100010000010100111001000101100001101112212211111121222211122112122221221111212122211112211211111112121122221211111111111111111111111", "positions_angstrom": [[4.626, 0.06, 14.18], [8.244, 7.063, 5.228], [1.873, 1.411, 7.047], [2.682, 5.149, 11.356], [10.166, 9.845, 17.679], [2.285, 6.225, 10.221], [1.326, 9.439, 7.316], [6.282, 5.484, 10.432], [9.598, 2.496, 9.659], [7.905, 9.722, 8.523], [6.365, 0.663, 12.076], [9.821, 8.393, 6.506], [8.749, 9.982, 11.939], [0.885, 5.31, 14.992], [4.308, 3.884, 6.436], [3.782, 0.43, 11.666], [5.624, 3.95, 10.207], [9.495, 9.501, 8.852], [7.973, 9.884, 5.312], [5.726, 4.216, 5.712], [7.394, 2.097, 5.58], [3.8, 10.243, 7.541], [0.663, 1.793, 13.573], [7.485, 3.846, 7.629], [7.312, 5.894, 9.249], [7.238, 3.66, 6.016], [0.405, 1.994, 6.796], [0.289, 2.18, 10.696], [7.099, 5.44, 11.818], [1.698, 5.361, 7.783], [4.551, 7.222, 11.882], [2.68, 9.256, 8.164], [3.098, 3.829, 10.513], [2.754, 9.746, 11.286], [9.69, 4.266, 13.293], [7.784, 0.582, 7.642], [1.443, 4.853, 6.252], [3.001, 4.612, 5.742], [4.877, 2.476, 13.061], [8.394, 4.509, 5.238], [8.338, 4.94, 8.487], [3.43, 1.327, 7.436], [1.965, 6.646, 8.722], [0.536, 7.417, 8.779], [7.58, 0.277, 11.114], [4.382, 4.26, 8.04], [9.168, 4.064, 9.59], [0.031, 8.687, 7.908], [7.431, 8.528, 7.484], [2.433, 9.717, 9.693], [8.73, 1.914, 13.243], [9.25, 8.458, 15.448], [0.649, 3.451, 6.159], [0.347, 5.81, 5.449], [7.068, 9.824, 9.888], [4.195, 2.248, 6.349], [9.213, 5.822, 5.764], [9.158, 5.789, 7.391], [4.854, 0.889, 12.814], [9.852, 1.128, 5.916], [1.418, 4.882, 12.308], [0.39, 5.364, 13.436], [8.248, 0.815, 6.088], [3.086, 7.684, 8.103], [8.273, 8.459, 6.069], [10.147, 2.132, 8.191], [7.294, 5.136, 15.928], [4.237, 3.421, 9.43], [3.798, 1.894, 8.908], [9.898, 2.788, 13.934], [3.382, 8.319, 11.687], [5.215, 6.718, 10.455], [9.224, 0.984, 22.497], [5.3, 9.821, 23.198], [7.058, 4.692, 19.405], [4.026, 2.678, 24.395], [5.499, 6.141, 22.885], [1.475, 6.192, 20.849], [9.222, 5.784, 20.312], [7.914, 0.174, 20.531], [9.399, 3.112, 18.095], [7.398, 8.825, 20.993], [2.014, 10.435, 20.839], [2.92, 7.704, 24.141], [0.619, 4.73, 18.936], [1.132, 4.354, 22.702], [5.393, 2.608, 22.855], [7.854, 0.941, 24.033], [0.462, 6.35, 22.685], [4.924, 9.699, 20.953], [1.943, 3.38, 16.965], [0.046, 4.361, 16.891], [2.68, 4.357, 24.004], [3.48, 9.659, 24.59], [8.984, 3.762, 22.215], [9.663, 7.844, 22.069], [0.061, 2.552, 22.962], [8.266, 9.2, 17.292], [6.099, 8.089, 23.686], [6.948, 5.929, 24.382], [3.886, 4.261, 22.359], [6.414, 4.327, 22.478], [10.333, 6.887, 13.399], [8.814, 9.462, 23.995], [1.225, 8.299, 23.232], [0.426, 7.428, 15.406], [2.525, 2.236, 19.166], [7.439, 6.953, 20.135], [9.101, 3.713, 20.076], [8.075, 7.563, 23.556], [7.337, 10.389, 18.647], [9.222, 2.611, 24.514], [4.027, 1.851, 17.123], [1.549, 2.687, 24.567], [1.65, 6.112, 24.446], [1.204, 0.695, 23.026], [5.02, 2.404, 20.702], [0.076, 6.778, 19.144], [3.588, 4.741, 19.442], [7.428, 6.501, 22.05], [10.311, 9.791, 22.433], [3.953, 7.731, 22.483], [8.229, 0.44, 16.213], [10.357, 0.791, 11.998], [6.237, 10.498, 24.772], [5.328, 4.362, 20.268], [1.408, 8.26, 19.215], [6.842, 3.594, 15.727], [8.78, 7.698, 18.673], [1.157, 10.186, 19.052], [3.794, 0.68, 20.374], [0.389, 2.838, 20.816], [7.986, 4.255, 23.88], [8.737, 5.297, 16.599], [6.517, 0.88, 22.468], [9.937, 2.854, 15.539], [7.844, 2.147, 20.03], [6.747, 2.694, 24.363], [9.378, 5.987, 23.892], [3.903, 0.882, 22.519], [4.105, 5.969, 24.404], [1.893, 4.23, 20.386], [2.779, 1.077, 24.166], [3.356, 10.026, 18.699], [3.702, 7.876, 20.04], [5.358, 6.311, 20.808], [1.315, 10.005, 12.0], [1.621, 8.98, 15.428], [8.389, 1.552, 10.37], [2.624, 2.182, 17.598], [3.812, 5.806, 12.332], [0.48, 6.498, 17.186], [10.457, 0.343, 15.624], [6.537, 8.351, 16.359], [9.894, 10.184, 20.412], [4.196, 7.637, 16.911], [5.946, 7.555, 18.66], [1.718, 0.916, 17.226], [6.782, 3.557, 13.209], [7.286, 5.756, 14.447], [7.394, 2.112, 17.524], [5.663, 7.356, 17.158], [7.811, 7.544, 13.224], [3.749, 9.93, 16.139], [6.074, 5.903, 16.788], [5.657, 7.783, 12.879]]}, "structure_after_r2SCAN": {"cell_angstrom": [10.5, 10.5, 30.0], "elements": "O O O Si O O O Si Si Si O O O O Si O O O O O O O O O O Si Si O O O Si Si O Si O O Si O O O Si Si Si O Si O O Si O O O O O O O O Si O Si O O Si Si O Si O Si Si O Si O O O Hf O O Hf O O Hf O O O Hf O O Hf Hf Hf O O Hf Hf O O O Hf Hf O O O O O O O Hf O Hf Hf Hf O O O O O O O Hf O O Hf O O Hf O Hf O O O Hf Hf O Hf O O O O O O O O Hf Hf O La O O O O P O O La O O O O O La O La P La La O O", "tags": "1001110110101101100000101001101011100010000010100111001000101100001101112212211111121222211122112122221221111212122211112211211111112121122221211111111111111111111111", "positions_angstrom": [[4.72, -0.04, 14.168], [8.244, 7.063, 5.228], [1.873, 1.411, 7.047], [2.686, 5.135, 11.349], [10.406, 9.666, 17.708], [2.279, 6.215, 10.218], [1.326, 9.439, 7.316], [6.31, 5.43, 10.457], [9.622, 2.487, 9.669], [7.905, 9.722, 8.523], [6.308, 0.73, 12.012], [9.821, 8.393, 6.506], [8.662, 9.91, 11.944], [1.058, 5.114, 14.959], [4.308, 3.884, 6.436], [3.692, 0.432, 11.741], [5.672, 3.898, 10.183], [9.495, 9.501, 8.852], [7.973, 9.884, 5.312], [5.726, 4.216, 5.712], [7.394, 2.097, 5.58], [3.8, 10.243, 7.541], [0.654, 1.605, 13.518], [7.485, 3.846, 7.629], [7.329, 5.888, 9.275], [7.238, 3.66, 6.016], [0.405, 1.994, 6.796], [0.311, 2.152, 10.698], [7.12, 5.359, 11.841], [1.698, 5.361, 7.783], [4.57, 7.191, 11.895], [2.68, 9.256, 8.164], [3.15, 3.835, 10.509], [2.728, 9.718, 11.293], [9.745, 4.099, 13.354], [7.784, 0.582, 7.642], [1.443, 4.853, 6.252], [3.001, 4.612, 5.742], [4.832, 2.439, 13.148], [8.394, 4.509, 5.238], [8.338, 4.94, 8.487], [3.43, 1.327, 7.436], [1.965, 6.646, 8.722], [0.536, 7.417, 8.779], [7.535, 0.249, 11.116], [4.382, 4.26, 8.04], [9.164, 4.045, 9.589], [0.031, 8.687, 7.908], [7.431, 8.528, 7.484], [2.452, 9.719, 9.692], [8.716, 1.809, 13.262], [9.461, 8.286, 15.5], [0.649, 3.451, 6.159], [0.347, 5.81, 5.449], [7.035, 9.828, 9.864], [4.195, 2.248, 6.349], [9.213, 5.822, 5.764], [9.158, 5.789, 7.391], [4.821, 0.866, 12.841], [9.852, 1.128, 5.916], [1.41, 4.771, 12.244], [0.448, 5.191, 13.448], [8.248, 0.815, 6.088], [3.086, 7.684, 8.103], [8.273, 8.459, 6.069], [10.147, 2.132, 8.191], [7.519, 4.952, 15.951], [4.267, 3.409, 9.425], [3.798, 1.894, 8.908], [9.926, 2.608, 13.972], [3.436, 8.323, 11.678], [5.214, 6.634, 10.48], [9.507, 0.714, 22.502], [5.583, 9.55, 23.203], [7.335, 4.375, 19.399], [4.309, 2.408, 24.4], [5.782, 5.871, 22.89], [1.754, 5.934, 20.852], [9.491, 5.535, 20.306], [8.187, -0.071, 20.568], [9.642, 2.93, 18.099], [7.704, 8.584, 21.132], [2.292, 10.212, 20.836], [3.203, 7.433, 24.147], [0.91, 4.498, 18.92], [1.415, 4.084, 22.707], [5.676, 2.337, 22.86], [8.136, 0.671, 24.038], [0.745, 6.08, 22.69], [5.204, 9.438, 20.944], [2.179, 3.13, 16.925], [0.294, 4.15, 16.888], [2.962, 4.086, 24.01], [3.764, 9.388, 24.595], [9.265, 3.493, 22.224], [9.962, 7.57, 22.05], [0.344, 2.282, 22.967], [8.523, 8.997, 17.337], [6.382, 7.819, 23.692], [7.231, 5.658, 24.387], [4.169, 3.991, 22.364], [6.697, 4.056, 22.483], [10.391, 6.714, 13.448], [9.097, 9.192, 24.0], [1.508, 8.028, 23.237], [0.606, 7.211, 15.427], [2.8, 2.018, 19.137], [7.746, 6.752, 20.19], [9.375, 3.473, 20.092], [8.358, 7.292, 23.562], [7.572, 10.155, 18.698], [9.505, 2.34, 24.52], [4.287, 1.62, 17.094], [1.832, 2.416, 24.572], [1.933, 5.842, 24.451], [1.487, 0.425, 23.032], [5.306, 2.138, 20.694], [0.36, 6.538, 19.164], [3.879, 4.512, 19.456], [7.732, 6.196, 22.067], [10.594, 9.521, 22.438], [4.236, 7.461, 22.488], [8.47, 0.232, 16.254], [10.299, 0.713, 11.93], [6.52, 10.228, 24.778], [5.611, 4.108, 20.28], [1.676, 8.028, 19.215], [7.079, 3.408, 15.757], [9.075, 7.505, 18.719], [1.418, 9.951, 19.066], [4.079, 0.424, 20.377], [0.673, 2.583, 20.81], [8.269, 3.984, 23.885], [8.995, 5.132, 16.543], [6.8, 0.609, 22.473], [10.104, 2.646, 15.564], [8.156, 1.887, 20.062], [7.03, 2.423, 24.368], [9.661, 5.717, 23.898], [4.186, 0.611, 22.524], [4.388, 5.699, 24.409], [2.172, 3.973, 20.365], [3.062, 0.807, 24.171], [3.629, 9.79, 18.703], [3.974, 7.609, 20.03], [5.675, 6.064, 20.809], [1.244, 9.89, 11.939], [1.835, 8.737, 15.446], [8.446, 1.487, 10.397], [2.885, 1.95, 17.571], [3.762, 5.822, 12.363], [0.727, 6.285, 17.193], [10.704, 0.146, 15.635], [6.752, 8.153, 16.388], [10.168, 9.923, 20.424], [4.446, 7.404, 17.049], [6.268, 7.371, 18.715], [1.993, 0.671, 17.215], [6.784, 3.452, 13.251], [7.38, 5.61, 14.488], [7.63, 1.911, 17.572], [5.928, 7.15, 17.23], [7.876, 7.418, 13.284], [3.963, 9.675, 16.151], [6.339, 5.698, 16.878], [5.71, 7.711, 12.878]]}, "run_times": ["melt and quench of 2 cells with the learned potential PET-MAD, 64 runs (166 atoms): 2,518 to 6,995 s each on 4 vCPUs (AMD EPYC, Intel Xeon).", "r²SCAN relaxation, 128 runs (166 atoms): 120 to 967 s each on 16 vCPUs (AMD EPYC, Intel Xeon).", "HSE06 single point, 4 runs (166 atoms): 465 to 1,938 s each on 16 vCPUs (AMD EPYC, Intel Xeon)."]}